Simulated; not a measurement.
{"series": "A film of polar (Pca2₁) ZrO₂ (001), 6 cation planes thick, at the polar bulk's lattice, between two like electrodes", "what_changes": "both electrodes", "about": "These values are gathered from the members' own records, and the series may have further members that aren't given here. A pair of members is compared in the methods that have both. The methods disagree on it if two put it in opposite orders, each by more than any stated margin, and it's otherwise too close to tell if one is within that margin. Signs are counted likewise. A percentage is null where the mean size is within the margin. Agreement between methods doesn't show that they're right.", "quantities": [{"quantity": "the upward polarisation in the film's middle, as a share of the bulk's at the same strain, after relaxing from the upward state", "methods_and_checks": ["Each is a shorted, periodic stack at 0 K, relaxed in r²SCAN+rVV10 in VASP from one domain, with interfaces that the learned potential PET-MAD proposed. The other methods are single points on that structure. The electrodes are strained onto the film, by amounts and in cells that can differ between members. An alloy is one ordered arrangement. A stack with an electrode of pure Fe, Co or Ni has collinear spin, and any other has no spin, even if it's magnetic. The barriers' changes on switching also miss our mark. Eight are a mean of 0.7 eV (130%) from measured ones, which is worse than guessing no change. SrRuO₃'s screening length on BaTiO₃ is 2.1 and 3.4 times two measured ones. An electrode twice as thick moved two stacks' changes by 0.05 eV (14 and 10%). Faces of nearly the same energy can have very different barriers, and the search can miss a lower one. Between HfO₂, Hf₀.₅Zr₀.₅O₂ and ZrO₂ on one electrode, beyond the usual shift between those films, 30% of the barriers differed by over 0.25 eV (14% of their mean), and the worst by 2.5 eV, which can reverse the change on switching. So such a difference may come from the face that was found, and not from the film or electrode."], "members": [{"member": "Mo(110)", "note": "Its cell has 80 Å², with an electrode strained by up to 3%. The film is reconstructed at the face that the polarisation points towards, which can move a barrier by several tenths of an eV. It has doubts on its thinness.", "r²SCAN+rVV10": 0.97}, {"member": "Ti-ended TiN(111)", "note": "Its cell has 80 Å², with an electrode strained by up to 2%. The film is reconstructed at the face that the polarisation points towards, which can move a barrier by several tenths of an eV. It has doubts on its thinness.", "r²SCAN+rVV10": 0.76}, {"member": "W(110)", "note": "Its cell has 80 Å², with an electrode strained by up to 3%. It has doubts on its thinness.", "r²SCAN+rVV10": 1.05}]}]}